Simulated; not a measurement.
{"material": "Ge/Si₀.₂₁₈₇₅Ge₀.₇₈₁₂₅ on Ge(001)", "family": "junctions of silicon, germanium and tin", "design": {"substrate": "Ge", "face": "001", "first": "Ge", "second": "Si0.21875Ge0.78125"}, "junction": "Ge/Si₀.₂₁₈₇₅Ge₀.₇₈₁₂₅ on Ge(001)", "substrate": "Ge", "face": "001", "method": "VASP. Each layer is strained to the substrate's lattice and relaxed in r²SCAN+rVV10. Its band edges are HSE06's, plus the shift that spin–orbit coupling gives the valence edge in r²SCAN. A superlattice of the two, relaxed in r²SCAN, lines them up. An alloy's conduction edge is the centre of its lowest unfolded valley. Its valence edge comes from the centre of its cell's three top levels, split again by the standard three-band formula, with its parents' calculated splitting under this strain and the cell's own strength of spin–orbit coupling.", "check_against_measurements": {"summary": "Against 19 measured junctions on (001), the barrier for holes missed by 0.10 eV on average, which passed narrowly. Most were measured by only one laboratory each, 17 have pure silicon as one side, and only three differ in tin, by up to 10%. The four barriers for electrons all join silicon to alloys with at most 35% germanium, so those in germanium-rich or tin alloys are unchecked, as are junctions of germanium with its tin alloys, the (110) face and the gaps.", "properties": {"barrier for holes": {"bar": "met", "least_change_taken_as_resolved": "0.2 eV"}, "barrier for electrons": {"bar": "missed, with only four measured junctions against the six needed, though those were 0.05 eV off on average", "least_change_taken_as_resolved": "0.2 eV"}}}, "limits": "The atoms are at rest and the interfaces abrupt. Each layer is taken as coherent and uniform, whether or not it could be grown so. This method's gaps are mostly too small, by up to about 0.3 eV in cubic III–V compounds, 0.5 in cubic II–VI ones and 0.9 in ZnO, so it can close a narrow gap that is really open. Against the centre of the top levels in cells of 256 atoms, in r²SCAN without spin–orbit coupling, an alloy's valence edge was mostly within 0.04 eV, but up to 0.12 too low in alloys of very unlike anions, whose highest, partly localised level lay up to 0.18 above it. The small cell also mixes the valleys, so the conduction edge can lie 0.3 eV above the cell's lowest level, and is then uncertain by about 0.1.", "definition": "A barrier is the step in energy that a carrier meets in passing from the first layer into the second, as the mean of the superlattice's two interfaces. For electrons it is the second layer's conduction edge less the first's, and for holes the first layer's valence edge less the second's.", "barriers_eV": {"HSE06": {"electrons": -0.039, "holes": 0.091}, "HSE06 with spin–orbit coupling": {"electrons": -0.039, "holes": 0.136}}, "alignment_as_calculated": "of type II, with electrons in the second layer and holes in the first, whose edges lie 0.68 eV apart, though its smaller barrier is near enough to zero for the method's error to change the type", "first_layer": {"material": "Ge", "cell": "four atoms", "unstrained_a_by_Vegards_law_A": 5.65, "mean_strain_in_plane_percent": 0.0, "strain_along_growth_axis_percent": 0.0, "mean_tensile_stress_in_plane_GPa": -0.0, "mean_bond_lengths_A": {"Ge–Ge": 2.447}, "band_gap_eV": {"HSE06": 0.812, "HSE06 with spin–orbit coupling": 0.716}, "HSE06_valleys_above_conduction_edge_eV": {"L": [-0.0, -0.0, 0.0, 0.0], "Γ": [0.09], "Δ": [0.24, 0.24, 0.24], "X": [0.44, 0.44, 0.44]}, "r2SCAN_splitting_of_top_two_valence_bands_eV": 0.0, "structure_before_relaxing": {"cell_A": [[3.995, 0.0, 0.0], [0.0, 3.995, 0.0], [0.0, 0.0, 5.65]], "symbols": ["Ge", "Ge", "Ge", "Ge"], "positions_A": [[0.0, 0.0, 0.706], [1.998, 0.0, 2.119], [1.998, 1.998, 3.531], [0.0, 1.998, 4.944]]}, "structure_after_relaxing": {"cell_A": [[3.995, 0.0, 0.0], [0.0, 3.995, 0.0], [0.0, 0.0, 5.65]], "symbols": ["Ge", "Ge", "Ge", "Ge"], "positions_A": [[0.0, 0.0, 0.706], [1.998, 0.0, 2.119], [1.998, 1.998, 3.531], [0.0, 1.998, 4.944]]}}, "second_layer": {"material": "Si0.21875Ge0.78125", "cell": "one special quasirandom structure of 32 atoms", "unstrained_a_by_Vegards_law_A": 5.602, "mean_strain_in_plane_percent": 0.86, "strain_along_growth_axis_percent": -0.77, "mean_tensile_stress_in_plane_GPa": 1.4, "mean_bond_lengths_A": {"Ge–Ge": 2.451, "Si–Ge": 2.41, "Si–Si": 2.38}, "band_gap_eV": {"HSE06": 0.864, "HSE06 with spin–orbit coupling": 0.813}, "HSE06_valleys_above_conduction_edge_eV": {"Δ": [0.16, 0.16, 0.0], "L": [0.11, 0.1, 0.1, 0.08], "X": [0.28, 0.3, 0.12], "Γ": [0.53]}, "splitting_of_top_two_valence_bands_from_its_parents_under_this_strain_eV": 0.085, "small_cells_own_highest_level_above_the_valence_edge_eV": 0.002, "structure_before_relaxing": {"cell_A": [[7.99, 0.0, 0.0], [0.0, 7.99, 0.0], [0.0, 0.0, 11.114]], "symbols": ["Ge", "Si", "Ge", "Si", "Ge", "Si", "Ge", "Si", "Ge", "Ge", "Si", "Ge", "Ge", "Ge", "Ge", "Ge", "Si", "Si", "Ge", "Ge", "Ge", "Ge", "Ge", "Ge", "Ge", "Ge", "Ge", "Ge", "Ge", "Ge", "Ge", "Ge"], "positions_A": [[0.0, 0.0, 0.695], [1.998, 0.0, 2.084], [1.998, 1.998, 3.473], [0.0, 1.998, 4.863], [0.0, 0.0, 6.252], [1.998, 0.0, 7.641], [1.998, 1.998, 9.031], [0.0, 1.998, 10.42], [0.0, 3.995, 0.695], [1.998, 3.995, 2.084], [1.998, 5.993, 3.473], [0.0, 5.993, 4.863], [0.0, 3.995, 6.252], [1.998, 3.995, 7.641], [1.998, 5.993, 9.031], [0.0, 5.993, 10.42], [3.995, 0.0, 0.695], [5.993, 0.0, 2.084], [5.993, 1.998, 3.473], [3.995, 1.998, 4.863], [3.995, 0.0, 6.252], [5.993, 0.0, 7.641], [5.993, 1.998, 9.031], [3.995, 1.998, 10.42], [3.995, 3.995, 0.695], [5.993, 3.995, 2.084], [5.993, 5.993, 3.473], [3.995, 5.993, 4.863], [3.995, 3.995, 6.252], [5.993, 3.995, 7.641], [5.993, 5.993, 9.031], [3.995, 5.993, 10.42]]}, "structure_after_relaxing": {"cell_A": [[7.99, 0.0, 0.0], [0.0, 7.99, 0.0], [0.0, 0.0, 11.118]], "symbols": ["Ge", "Si", "Ge", "Si", "Ge", "Si", "Ge", "Si", "Ge", "Ge", "Si", "Ge", "Ge", "Ge", "Ge", "Ge", "Si", "Si", "Ge", "Ge", "Ge", "Ge", "Ge", "Ge", "Ge", "Ge", "Ge", "Ge", "Ge", "Ge", "Ge", "Ge"], "positions_A": [[0.004, 0.022, 0.723], [2.015, -0.017, 2.085], [1.975, 1.966, 3.469], [0.005, 1.981, 4.851], [0.032, 0.024, 6.248], [1.989, 0.009, 7.644], [1.974, 1.962, 9.047], [0.008, 1.984, 10.436], [0.01, 3.972, 0.671], [1.989, 4.015, 2.107], [1.997, 6.024, 3.442], [0.03, 6.011, 4.829], [0.005, 3.972, 6.211], [1.993, 3.986, 7.649], [1.997, 6.027, 9.016], [0.004, 6.005, 10.428], [3.992, 0.001, 0.75], [5.975, 0.007, 2.064], [6.016, 1.96, 3.475], [3.991, 1.986, 4.859], [3.964, 0.002, 6.278], [6.002, 0.005, 7.638], [6.016, 1.989, 9.069], [3.986, 1.959, 10.459], [3.986, 3.994, 0.701], [6.002, 3.986, 2.084], [5.993, 6.027, 3.445], [3.964, 6.007, 4.836], [3.99, 3.995, 6.241], [5.997, 3.99, 7.643], [5.993, 6.001, 9.039], [3.991, 6.031, 10.451]]}}, "superlattice_before_relaxing": {"cell_A": [[7.99, 0.0, 0.0], [0.0, 7.99, 0.0], [0.0, 0.0, 33.627]], "symbols": ["Ge", "Ge", "Ge", "Ge", "Ge", "Ge", "Ge", "Ge", "Ge", "Ge", "Ge", "Ge", "Ge", "Ge", "Ge", "Ge", "Ge", "Ge", "Ge", "Ge", "Ge", "Ge", "Ge", "Ge", "Ge", "Ge", "Ge", "Ge", "Ge", "Ge", "Ge", "Ge", "Ge", "Ge", "Ge", "Ge", "Ge", "Ge", "Ge", "Ge", "Ge", "Ge", "Ge", "Ge", "Ge", "Ge", "Ge", "Ge", "Ge", "Si", "Ge", "Si", "Ge", "Si", "Ge", "Si", "Ge", "Ge", "Si", "Ge", "Ge", "Ge", "Ge", "Ge", "Si", "Si", "Ge", "Ge", "Ge", "Ge", "Ge", "Ge", "Ge", "Ge", "Ge", "Ge", "Ge", "Ge", "Ge", "Ge", "Ge", "Si", "Ge", "Si", "Ge", "Ge", "Si", "Ge", "Si", "Si", "Ge", "Ge", "Ge", "Ge", "Ge", "Ge"], "positions_A": [[7.99, 7.99, 0.706], [1.998, 7.99, 2.119], [1.998, 1.998, 3.531], [7.99, 1.998, 4.944], [7.99, 7.99, 6.356], [1.998, 7.99, 7.769], [1.998, 1.998, 9.181], [7.99, 1.998, 10.594], [7.99, 7.99, 12.006], [1.998, 7.99, 13.419], [1.998, 1.998, 14.831], [7.99, 1.998, 16.244], [7.99, 3.995, 0.706], [1.998, 3.995, 2.119], [1.998, 5.993, 3.531], [7.99, 5.993, 4.944], [7.99, 3.995, 6.356], [1.998, 3.995, 7.769], [1.998, 5.993, 9.181], [7.99, 5.993, 10.594], [7.99, 3.995, 12.006], [1.998, 3.995, 13.419], [1.998, 5.993, 14.831], [7.99, 5.993, 16.244], [3.995, 7.99, 0.706], [5.993, 7.99, 2.119], [5.993, 1.998, 3.531], [3.995, 1.998, 4.944], [3.995, 7.99, 6.356], [5.993, 7.99, 7.769], [5.993, 1.998, 9.181], [3.995, 1.998, 10.594], [3.995, 7.99, 12.006], [5.993, 7.99, 13.419], [5.993, 1.998, 14.831], [3.995, 1.998, 16.244], [3.995, 3.995, 0.706], [5.993, 3.995, 2.119], [5.993, 5.993, 3.531], [3.995, 5.993, 4.944], [3.995, 3.995, 6.356], [5.993, 3.995, 7.769], [5.993, 5.993, 9.181], [3.995, 5.993, 10.594], [3.995, 3.995, 12.006], [5.993, 3.995, 13.419], [5.993, 5.993, 14.831], [3.995, 5.993, 16.244], [0.004, 0.022, 17.673], [2.015, 7.973, 19.035], [1.975, 1.966, 20.419], [0.005, 1.981, 21.801], [0.032, 0.024, 23.198], [1.989, 0.009, 24.594], [1.974, 1.962, 25.997], [0.008, 1.984, 27.386], [0.01, 3.972, 17.621], [1.989, 4.015, 19.057], [1.997, 6.024, 20.392], [0.03, 6.011, 21.779], [0.005, 3.972, 23.161], [1.993, 3.986, 24.599], [1.997, 6.027, 25.966], [0.004, 6.005, 27.378], [3.992, 0.001, 17.7], [5.975, 0.007, 19.014], [6.016, 1.96, 20.425], [3.991, 1.986, 21.809], [3.964, 0.002, 23.228], [6.002, 0.005, 24.588], [6.016, 1.989, 26.019], [3.986, 1.959, 27.409], [3.986, 3.994, 17.651], [6.002, 3.986, 19.034], [5.993, 6.027, 20.395], [3.964, 6.007, 21.786], [3.99, 3.995, 23.191], [5.997, 3.99, 24.593], [5.993, 6.001, 25.989], [3.991, 6.031, 27.401], [0.004, 0.022, 28.791], [2.015, 7.973, 30.153], [1.975, 1.966, 31.536], [0.005, 1.981, 32.919], [0.01, 3.972, 28.739], [1.989, 4.015, 30.175], [1.997, 6.024, 31.51], [0.03, 6.011, 32.897], [3.992, 0.001, 28.818], [5.975, 0.007, 30.132], [6.016, 1.96, 31.543], [3.991, 1.986, 32.927], [3.986, 3.994, 28.769], [6.002, 3.986, 30.152], [5.993, 6.027, 31.513], [3.964, 6.007, 32.904]]}, "superlattice_after_relaxing": {"cell_A": [[7.99, 0.0, 0.0], [0.0, 7.99, 0.0], [0.0, 0.0, 33.627]], "symbols": ["Ge", "Ge", "Ge", "Ge", "Ge", "Ge", "Ge", "Ge", "Ge", "Ge", "Ge", "Ge", "Ge", "Ge", "Ge", "Ge", "Ge", "Ge", "Ge", "Ge", "Ge", "Ge", "Ge", "Ge", "Ge", "Ge", "Ge", "Ge", "Ge", "Ge", "Ge", "Ge", "Ge", "Ge", "Ge", "Ge", "Ge", "Ge", "Ge", "Ge", "Ge", "Ge", "Ge", "Ge", "Ge", "Ge", "Ge", "Ge", "Ge", "Si", "Ge", "Si", "Ge", "Si", "Ge", "Si", "Ge", "Ge", "Si", "Ge", "Ge", "Ge", "Ge", "Ge", "Si", "Si", "Ge", "Ge", "Ge", "Ge", "Ge", "Ge", "Ge", "Ge", "Ge", "Ge", "Ge", "Ge", "Ge", "Ge", "Ge", "Si", "Ge", "Si", "Ge", "Ge", "Si", "Ge", "Si", "Si", "Ge", "Ge", "Ge", "Ge", "Ge", "Ge"], "positions_A": [[7.995, 8.015, 0.693], [1.992, 7.995, 2.121], [1.997, 2.003, 3.528], [7.987, 2.0, 4.937], [7.989, 7.991, 6.351], [1.998, 7.99, 7.766], [1.997, 1.999, 9.181], [7.991, 2.001, 10.599], [7.99, 7.99, 12.006], [2.0, 7.989, 13.414], [2.004, 1.984, 14.839], [7.997, 1.984, 16.247], [7.996, 3.974, 0.658], [1.99, 3.992, 2.101], [1.989, 5.989, 3.52], [7.99, 5.99, 4.942], [7.99, 3.994, 6.354], [1.998, 3.995, 7.765], [1.997, 5.99, 9.182], [7.99, 5.987, 10.6], [7.99, 3.994, 12.028], [2.006, 3.995, 13.438], [2.007, 6.004, 14.841], [7.989, 6.004, 16.235], [3.991, 7.984, 0.716], [5.998, 7.987, 2.111], [5.994, 2.003, 3.514], [3.998, 2.001, 4.935], [3.996, 7.989, 6.347], [5.993, 7.989, 7.767], [5.993, 1.999, 9.181], [3.995, 1.999, 10.594], [3.996, 7.99, 12.002], [5.991, 7.992, 13.417], [5.986, 1.984, 14.85], [3.989, 1.958, 16.274], [3.991, 4.005, 0.693], [6.001, 3.999, 2.091], [6.001, 5.989, 3.519], [3.996, 5.99, 4.928], [3.996, 3.997, 6.351], [5.993, 3.995, 7.766], [5.994, 5.99, 9.182], [3.996, 5.989, 10.595], [3.996, 3.993, 12.013], [5.984, 3.992, 13.442], [5.984, 6.005, 14.84], [3.996, 6.03, 16.275], [0.004, -0.008, 17.678], [2.019, 7.967, 19.031], [1.973, 1.966, 20.409], [0.006, 1.98, 21.796], [0.033, 0.025, 23.196], [1.988, 0.01, 24.595], [1.972, 1.961, 25.999], [0.009, 1.983, 27.389], [0.003, 4.0, 17.63], [1.993, 4.02, 19.051], [2.003, 6.024, 20.392], [0.031, 6.012, 21.774], [0.005, 3.972, 23.157], [1.991, 3.985, 24.599], [1.996, 6.028, 25.966], [0.005, 6.007, 27.381], [3.991, 0.0, 17.687], [5.97, 0.002, 19.009], [6.017, 1.957, 20.42], [3.989, 1.985, 21.803], [3.962, 0.005, 23.23], [6.002, 0.006, 24.589], [6.017, 1.989, 26.023], [3.985, 1.959, 27.411], [3.992, 3.993, 17.643], [5.997, 3.99, 19.039], [5.986, 6.03, 20.4], [3.962, 6.008, 21.794], [3.99, 3.993, 23.192], [5.998, 3.989, 24.593], [5.993, 6.001, 25.991], [3.989, 6.033, 27.404], [0.004, 0.025, 28.796], [2.016, 7.975, 30.159], [1.976, 1.964, 31.55], [0.0, 1.983, 32.927], [0.013, 3.971, 28.741], [1.989, 4.015, 30.185], [1.996, 6.028, 31.514], [0.028, 6.012, 32.9], [3.991, 0.002, 28.823], [5.975, 0.009, 30.136], [6.016, 1.965, 31.545], [3.996, 1.99, 32.939], [3.984, 3.995, 28.772], [6.003, 3.985, 30.148], [5.995, 6.025, 31.509], [3.968, 6.005, 32.899]]}, "run_times": ["r²SCAN+rVV10 relaxation of a strained layer in VASP, 2 runs (4 to 32 atoms): 76 to 1,941 s each on 16 vCPUs (AMD EPYC, Intel Xeon).", "r²SCAN and HSE06 levels of a strained layer in VASP, 2 runs (4 to 32 atoms): 237 to 2,188 s each on 16 vCPUs (AMD EPYC, Intel Xeon).", "r²SCAN levels of a strained layer, without and with spin–orbit coupling, in VASP, 2 runs (4 to 32 atoms): 44 to 954 s each on 16 vCPUs (AMD EPYC).", "r²SCAN relaxation of the superlattice in VASP (96 atoms): 1,565 s on 60 vCPUs (AMD EPYC)."]}